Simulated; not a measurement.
{"formula": "Ba2SrCo2O6", "space_group": "R-3m", "property": "relaxed structure and formation energy", "method": {"name": "r²SCAN+U (U = 2.3 eV on Co)", "program": "dft", "known_error": "On oxides and halides with a U in our tests, it missed measured formation enthalpies by 0.03 eV per atom and volumes by 1% on average. Its competing phases and elements may have used any of our builds. Put on one zero, their energies agreed within 0.13 meV per atom in nine of ten, but about one magnetic run in fifty ended in another state."}, "notes": ["A learned potential took the relaxation's first steps, and DFT finished it. No distortion of lower symmetry was looked for, except any that an order of spins or orbitals brings, so the crystal may be unstable against one.", "The hull is built from a list of measured and predicted phases of these elements, in the same method. Most of those were relaxed by a learned potential and then loosely by DFT, which in a few left the potential's cell as it was.", "The energies of the metals with a U, and of O₂, F₂ and Cl₂, each have a shift that is fitted to measured formation enthalpies.", "The formation energy is relative to bcc Ba, fcc Sr (ferromagnetic in r²SCAN, unlike the real metal; the moments lower that metal by about 8 meV per Sr atom), Co's fitted energy and O₂'s fitted energy.", "Our list of phases has no other structure of this formula, so none was compared.", "Its gap is called direct or indirect in the zone of the magnetic cell, which is twice as large as the crystal's primitive cell and folds its bands.", "In our tests on oxides, the gap in r²SCAN with a U missed measured ones by 0.5 eV on average, and was about as often too wide as too narrow.", "r²SCAN+U can choose the wrong magnetic order, or give one to a crystal that really has none."], "caution": "Some of these results are doubtful; see the notes after them.", "structure": {"cell": {"a": 6.043, "c": 18.739}, "sites": [["Ba", "6c", 0, 0, 0.205], ["Sr", "3a", 0, 0, 0], ["Co", "6c", 0, 0, 0.4224], ["O", "18h", 0.1652, 0.8348, 0.0937]], "relaxed_in": "r²SCAN+U (U = 2.3 eV on Co)", "before_relaxation": {"source": "a calculated one from the Alexandria database", "space_group": "R-3m", "cell": {"a": 6.1, "c": 18.952}, "sites": [["Ba", "6c", 0, 0, 0.205], ["Sr", "3a", 0, 0, 0], ["Co", "6c", 0, 0, 0.4229], ["O", "18h", 0.166, 0.834, 0.0931]]}}, "values": {"formation_energy_eV_per_atom": -2.158, "energy_above_hull_meV_per_atom": 80, "band_gap_eV": 2.33, "gap_is_direct": true, "least_direct_gap_eV": 2.33, "density_g_per_cm3": 4.84, "volume_Å3_per_atom": 17.96, "magnetic_order": "antiferromagnetic", "kind_of_order_is_decided_in_this_method": true, "net_moment_μB_per_formula_unit": 0.0, "dimensions_of_bonding": 3, "is_polar": false, "nearest_neighbours_Å": {"Co–O": 1.76, "Sr–O": 2.46, "Ba–O": 2.71}, "neighbours": {"Ba": "9 O (3 at 2.71 and 6 at 3.09 Å)", "Sr": "6 O at 2.46 Å", "Co": "3 O at 1.76 Å [CoO₃ trigonal plane]", "O": "1 Co at 1.76 Å, 1 Sr at 2.46 Å and 3 Ba (1 at 2.71 and 2 at 3.09 Å)"}, "shortest_distances_of_other_pairs_Å": {"Co–Co": 2.91, "Ba–Co": 3.57, "Ba–Ba": 3.77, "Ba–Sr": 3.84, "Sr–Co": 3.87}, "lowest_mixture_of_other_formulas": [{"formula": "Ba6Co5O13", "space_group": "C2", "share_of_atoms": 0.545, "formation_energy_eV_per_atom": -2.142, "structure_is_from": "our own calculations"}, {"formula": "Sr3Co2O6", "space_group": "R-3c", "share_of_atoms": 0.25, "formation_energy_eV_per_atom": -2.286, "structure_is_from": "the Materials Project"}, {"formula": "Ba2CoO4", "space_group": "P2_1/c", "share_of_atoms": 0.159, "formation_energy_eV_per_atom": -2.26, "structure_is_from": "the Materials Project"}, {"formula": "SrO", "space_group": "Fm-3m", "share_of_atoms": 0.045, "formation_energy_eV_per_atom": -3.05, "structure_is_from": "the Materials Project"}], "energy_above_that_mixture_meV_per_atom": 80}, "notes_on_the_results": {"notes": ["Through its 9 O, Ba shares faces with 3 Ba and 1 Sr, edges with 3 Sr and 3 Co, and corners with 6 Ba and 3 Co. Through its 6 O, Sr shares faces with 2 Ba, edges with 6 Ba, and corners with 6 Co. Through its 3 O, Co shares edges with 3 Ba, and corners with 3 Ba and 3 Sr.", "Occupations of the d shells' natural orbitals, out of 1 for each spin, with U = 2.3 eV on Co: Co, majority 1.00 × 2, 0.99 × 2, 0.97 and minority 0.94, 0.38 × 2, 0.19 × 2.", "The electrons with a U may settle in several states, and this is the lowest that a search found in this cell."]}, "run_times": {"relaxation_and_ground_state": ["The learned potential PET-OMat, first guess at the structure, which DFT may not use (11 atoms): 9 s on 4 vCPUs (AMD EPYC).", "r²SCAN+U single point, 12 runs: from 6 s (11 atoms, 4×4×4 k-mesh, light settings) to 21 s (11 atoms, 200 k-points, spin-polarised) on 4 vCPUs (AMD EPYC), summing to 2.8 min.", "r²SCAN+U single point, 5 runs (22 atoms, spin-polarised): from 9 s (32 k-points, light settings) to 17 s (100 k-points) on 16 vCPUs (AMD EPYC), summing to 55 s.", "r²SCAN+U search for the lowest filling of the orbitals, 2 runs (spin-polarised, light settings): 18 s (11 atoms, 16 k-points) and 23 s (22 atoms, 8 k-points) on 4 vCPUs (AMD EPYC).", "r²SCAN+U relaxation, 2 runs (11 atoms, 4×4×4 k-mesh): 18 s (7 steps) and 24 s (spin-polarised, 5 steps) on 4 vCPUs (AMD EPYC).", "r²SCAN+U single point with band energies, 2 runs (22 atoms, 100 k-points, spin-polarised): 36 s (bands at 72 k-points) and 37 s (bands at 86 k-points) on 16 vCPUs (AMD EPYC).", "Together these used 52 vCPU-minutes."]}}